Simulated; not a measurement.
{"formula": "La2CuSiN", "space_group": "P2_1/m", "property": "optical response and colour of a metal", "method": {"name": "r²SCAN", "program": "dft", "known_error": "In our tests on 21 metals, its reflectance near 633 nm missed the measured one by 4 percentage points in the median, but by 19 to 28 in copper, TiN and AuAl₂, and in an earlier test by 38 in VN."}, "notes": ["The spectrum is that of independent particles, without local fields or spin–orbit coupling. The free electrons' damping isn't calculated, but taken as 0.1 eV. The transitions between bands are smeared by 0.1 eV, and their lifetimes, which would smooth peaks and dips, are left out.", "A reflectance is a flat surface's at normal incidence, and the colour is that of its mirror reflection in daylight. They and ε are means over polarisations. The film is free-standing and has that mean ε, and the sunlight is AM1.5G. The sphere is far smaller than the wavelength, and a value for a range is a mean over photon energy.", "r²SCAN puts the filled d bands of Cu too high, so any transitions from them begin too low, in a true metal by some tenths of an eV. r²SCAN misplaces the f levels of La, so the transitions from or to them are unreliable.", "The lowest plasmon is taken as the first energy at which ε₁ rises through zero with an ε₂ under 2, or under 5 if that zero is sharp. The strongest peak of energy loss can lie far higher. Over 8 eV ε₁ often grazes zero, so the plasmon can be many eV wide, and another zero could have counted. Its energy hasn't been tested against measurement."], "structure": {"cell": {"a": 6.679, "b": 3.973, "c": 8.342, "beta": 107.62}, "sites": [["La", "2e", 0.2015, 0.25, 0.3873], ["La", "2e", 0.2152, 0.25, 0.962], ["Cu", "2e", 0.536, 0.25, 0.7515], ["Si", "2e", 0.669, 0.25, 0.302], ["N", "2e", 0.8449, 0.25, 0.835]], "relaxed_in": "r²SCAN", "starting_structure": "a calculated one from the Alexandria database"}, "values": {"unscreened_plasma_energy_of_free_electrons_eV": 2.2, "least_unscreened_plasma_energy_over_polarisations_eV": 1.34, "polarisation_of_plasmon_and_onset": "in the direction in which the crystal conducts best", "lowest_plasmon_eV": 12.81, "interband_onset_eV": null, "reflectance_percent": {"450 nm": 36, "550 nm": 32, "633 nm": 36, "650 nm": 36}, "permittivity_at_633_nm": {"ε1": 5.7, "ε2": 10}, "interband_ε2": {"0.5 eV": 15, "0.75 eV": 18, "1 eV": 17, "1.25 eV": 13, "1.5 eV": 11, "2 eV": 10, "3 eV": 9.4, "5 eV": 7.9}, "colour_CIELAB": {"L*": 65, "a*": 4, "b*": -2, "C*": 4}, "sunlight_absorbed_by_an_opaque_piece_percent": 59, "daylight_through_a_10_nm_film_percent": 43, "width_of_hyperbolic_range_eV": 0.0, "absorption_of_a_small_sphere_in_water_um2_per_um3": {"400 to 700 nm": 15, "700 to 1350 nm": 8.0}, "mean_interband_ε2_from_800_to_2500_nm": 15}, "ground_state": {"method": "r²SCAN", "program": "dft", "energy_above_hull_meV_per_atom": 92, "magnetic_order": "none"}, "notes_on_the_results": {"notes": ["The free electrons' plasma energy is 2.20 eV (3.2 along b, 1.7 at 46° from c and 1.3 at 28° from a). The plasmon is given for light polarised in the direction in which the crystal conducts best. That polarisation's ε₁ first rises through zero at 1.80 eV, but with an ε₂ of 6.0 that is too damped to count as a plasmon. The lowest zero that is sharp, or has little loss, is the plasmon at 12.81 eV.", "Up to 8 eV, the mean ε₂ of the transitions between bands has a local peak of 19 at 0.8 eV. For light polarised in the direction in which the crystal conducts best, the ε₂ of the transitions between bands is already over 1 at 0.3 eV, the lowest energy that is looked at, so no onset is given. A clear window, in which it stays under 1 just above the plasmon, is looked for only where the plasmon lies under 5 eV.", "At 633 nm, by axis, ε is 2.1 + 6.2i along b, 6.1 + 11i nearly perpendicular to the ab plane and 8.9 + 13i at 4° from a. Depending on the polarisation, the reflectance runs from 29 to 41%, a contrast of 13 points by the unrounded values.", "The absorption of a small sphere of it in water has no strong, clear peak between 0.5 and 5 eV, but rises to 43 μm² per μm³ by 5 eV. The sphere's plasmon needs ε₁ near −3.5 and a small ε₂.", "From 0.32 eV to 1.80 eV, ε₁ is negative for one polarisation and positive for another, and that is the widest of several such stretches. But to count as hyperbolic it has to be larger in size than ε₂ in both, and no such range is 0.05 eV wide. Within that stretch it comes nearest at 0.45 eV, where ε is −34 + 48i along b and 7.6 + 9.5i at 31° from a."]}, "run_times": {"this_property": ["r²SCAN single point with independent-particle optics (10 atoms, 280 k-points, 140-point k-mesh for the optics, 161 bands, k·p interpolation between the k-points): 84 s on 4 vCPUs (AMD EPYC)."]}}